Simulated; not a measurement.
{"formula": "Mn", "space_group": "I4/mmm", "property": "orbital make-up of the electronic states", "method": {"name": "r²SCAN, with Löwdin's projections of the states", "program": "our DFT code", "known_error": "In our tests on 61 crystals, our DFT code and VASP agreed within 0.05 eV on a centre and 1 point on a share nine times in ten, but another choice of orbitals often changes a share by 10 to 60% of itself, and typically moves a centre by 0.1 eV, or by 0.3 for an early metal's d and 0.7 for a metal's p."}, "notes": ["Our DFT code projects the states on free atoms' orbitals, made orthogonal by Löwdin's method, and our own script averages over energy, so counts and shares are approximate.", "A shell's centre is the mean energy of the middle 80% of its filled states, over all its element's atoms, and its marks are the means around their 10% and 90% points. Its count includes its share of the bonds, so a formally empty shell has one too.", "Energies are from the Fermi level, and states are counted down to −12 eV. A shell may have gaps between its marks, so its centre is a mean and needn't be a level. Weight in a distant band can pull a mark far out, and the centre too.", "Densities of states are of both spins, and are converged to about 5%, except beside narrow peaks and in dips. Those at the Fermi level are averaged over about 0.1 eV, so beside a steep edge they take in its tail.", "The rest of the states lies in shells that aren't named, such as most elements' outer s, or in no orbital, as between the atoms. Most metals' empty p shells aren't projected on, so their neighbours' counts and shares take in part of that weight.", "The remaining notes are on the crystal's structure and ground state.", "r²SCAN can give a metal moments that are too large, or that the real one lacks, and can choose the wrong order.", "r²SCAN's large moments on Mn made several metals' volumes over 5% too large in our tests."], "structure": {"cell": {"a": 3.092, "c": 3.122}, "sites": [["Mn", "2a", 0, 0, 0]], "relaxed_in": "r²SCAN", "starting_structure": "a calculated one from the Alexandria database"}, "values": {"filled_shells": {"Mn 3d": {"electrons_per_atom": 5.6, "centre_eV": -3.59, "lower_mark_eV": -4.7, "upper_mark_eV": -1.6}}, "states_at_the_fermi_level_per_eV_per_atom": 0.7, "mean_states_per_eV_per_atom_in_ranges_from_the_fermi_level": {"−1.5 to 0 eV": 0.62, "−0.3 to 0 eV": 0.68, "0 to 0.3 eV": 0.75, "0 to 1.5 eV": 1.43}, "shares_at_the_fermi_level_percent": {"Mn 3d": 73, "the rest": 27}, "states_at_the_fermi_level_per_eV_per_atom_of_its_element": {"Mn 3d": 0.51}}, "ground_state": {"method": "r²SCAN", "program": "our DFT code", "energy_above_hull_meV_per_atom": 0, "magnetic_order": "antiferromagnetic"}, "notes_on_the_results": {"notes": ["Within 1.5 eV of the Fermi level the density of states, per eV and atom and averaged over about 0.1 eV, is highest (2.28) at +1.30 eV. Within 1.5 eV of the Fermi level it is lowest (0.55) at the lower end of that range.", "The remaining notes are on the crystal's structure and ground state.", "The crystal's structure is within 0.1 Å of space group Im-3m.", "The crystal's relaxation began in space group Imma with 8 atoms in the primitive cell, and ended within 0.03 Å of the higher symmetry of space group I4/mmm."]}, "run_times": {"this_property": ["Our DFT code, r²SCAN single point with density of states (8 atoms, 9×9×9 k-mesh, 16×16×16 k-mesh for the density of states, spin-polarised): 56 s on 16 vCPUs (Intel Xeon)."]}}